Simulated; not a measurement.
{"formula": "Sc", "space_group": "P6_3/mmc", "property": "relaxed structure and ground state", "method": {"name": "AM05", "program": "VASP 6.6.1", "in_general": "The crystal is relaxed with density functional theory in VASP, a plane-wave PAW code, using AM05, a GGA functional, with spin. DFT starts from a learned potential's guess (PET-MAD or PET-OMat) where that lies near the starting structure, and from the starting structure too where the guess goes far. A few collinear magnetic orders are tried wherever a moment survives, and the relaxation keeps the starting symmetry unless such an order lowers it. All this is at 0 K, for perfectly ordered crystals, without zero-point energy, spin–orbit coupling, a Hubbard U or long-range dispersion forces. VASP gives the energies, forces and stresses, and our own optimiser moves the atoms and the cell, with the stress corrected for the finite cutoff."}, "values": {"volume_Å3_per_atom": 23.84, "density_g_per_cm3": 3.13, "formation_energy_eV_per_atom": 0.0, "band_gap_eV": 0.0, "magnetic_order": "none"}, "structure": {"cell": {"a": 3.285, "c": 5.102}, "sites": [["Sc", "2c", "1/3", "2/3", 0.25]], "relaxed_in": "AM05", "starting_structure": "a measured one from the Crystallography Open Database", "before_relaxation": {"space_group": "P6_3/mmc", "cell": {"a": 3.309, "c": 5.268}, "sites": [["Sc", "2c", "1/3", "2/3", 0.25]]}}, "measured": ["Measured at an unlisted temperature: a = 3.309 Å and c = 5.268 Å (Saw et al., Physical Review B, 1983; COD 9011704). The relaxed volume is 4.5% smaller."], "notes_on_the_results": {"notes": ["Relaxed Sc: space group P6_3/mmc, 2 atoms in the primitive cell, 23.84 Å³ per atom, 3.13 g/cm³", "Neighbours: Sc has 12 Sc (6 at 3.18 and 6 at 3.28 Å) [anticuboctahedron].", "Formation energy: 0.000 eV per atom, from hcp Sc (space group P6_3/mmc).", "Magnetism: no moments. No lower state came from starting with parallel or opposed spins.", "Band gap (AM05): none, so it is a metal. The density of states at the Fermi level, averaged over about 0.1 eV, is 2.00 per eV per atom."]}, "run_times": {"this_calculation": ["VASP, AM05 single point, 6 runs (light settings): from 10 s (2 atoms, 1,152 k-points) to 61 s (4 atoms, 576 k-points, spin-polarised) on 16 vCPUs, summing to 3.0 min.", "The learned potential PET-OMat, finite-difference Hessian to precondition DFT's relaxation, 2 runs (2 atoms): 6 to 8 s each on 4 vCPUs (AMD EPYC).", "VASP, AM05 relaxation, 2 runs (2 atoms, 4 steps): 36 s (1,152 k-points) and 71 s (2,816 k-points) on 16 vCPUs.", "VASP, AM05 single point with band energies (2 atoms, 1,152 k-points, bands at 198 k-points): 20 s on 16 vCPUs (AMD EPYC).", "Together these used 83 vCPU-minutes."]}}